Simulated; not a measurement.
{"film": "amorphous Ga₂O₃", "defect": "an oxygen vacancy", "method": "Plane-wave PAW DFT in VASP 6.6.1, with the potentials In_d, Ga_d_GW, Zn, O and H, at 450 eV, in a periodic amorphous cell of about 72 metal atoms, made self-consistent at the one k-point (¼, ¼, ¼). Each run begins with a rough one in PBEsol, which in a charged cell gives a BRMIX warning, as it starts from neutral atoms. Every run is a single point at a structure that r²SCAN relaxed in our DFT code, in a cell that a learned potential had quenched. A defect's structure is a minimum from a search about one site. It needn't be the lowest there, nor its charge the stable one. The cell has one defect for about 100 O, and a uniform background cancels any charge. Its O are matched to the perfect film's by the least movement, which also names any vacant site, and a distance from the defect is from the nearest of that site and its H. The O K edge is the absorption of X-rays by one O's 1s electron, in the dipole approximation, as the mean of three polarisations. The cell is made self-consistent, without spin, with a whole 1s electron or half of one taken from that O and from the cell, in the meta-GGA r²SCAN or LAK. With that density held, the empty levels are found at four special k-points. A line's energy is its level, plus the cost in total energy of the whole hole in the same functional, plus one constant for each method, which puts crystalline ZnO's highest peak at 537.6 eV, the median of seven published spectra, which span 1.1 eV. Lines are Gaussians, 1 eV wide at half height, and there are no vibrations or excitations of a second electron. Everything is for 528 to 548 eV. The edge is where the cross-section first reaches 0.25 Mb, the mean energy is weighted by it, and a peak is a maximum that stands out by 3% of the highest. An initial-state shift is the depth of r²SCAN's 1s level with no hole, less the mean in the perfect cell. For that, the levels of the half of the atoms that lie furthest from the defect are aligned with the perfect cell's. The O is the hydroxyl's, or at a vacancy the one within 4 Å whose level the vacancy changes most, up or down. It's compared with the O at the same site of the perfect film. A film's spectrum would be the mean over all its O. In, Ga and Zn count as bonded to O within 2.65, 2.35 and 2.5 Å, and to H within 2.45, 2.2 and 2.25, and H to O within 1.3.", "film's_making": "The film is modelled by 8 cubic, periodic and stoichiometric cells of 180 atoms, with no surface and no hydrogen of their own. A learned potential cooled each from a melt, at 10 K/ps from 1,900 to 700 K, at no pressure. r²SCAN relaxed the cells to zero pressure, though a cube keeps a shear stress of about 1 GPa, and aged them: it put a vacancy (neutral, and +2) or a proton at each O, or a hydride beside each metal atom, relaxed, undid that and relaxed again, and kept any form that was over 0.04 eV lower with no O–O or metal–metal bond. A wider search can still find lower ones. A sputtered or ALD film isn't made so, and its structure may differ.", "known_errors": "At three sites in r²SCAN with a whole hole, a 3×3×3 mesh in place of the four k-points changed the cross-section by 1% on average, and moved the edge and peaks by at most 0.1 eV, though a faint peak can come or go. No larger cell was tried, and no second code has repeated a spectrum.", "lab_check": "Six measured peaks of crystalline β-Ga₂O₃, In₂O₃ and Mg(OH)₂ were compared with our nearest ones. On the scale that we had fixed beforehand, from the highest peaks of ZnO and MgO, r²SCAN's with a whole hole were 1.0 eV off on average, or 30% of the peaks' spacing, which misses our bar of 15%. That matched different peaks of MgO, so after seeing the spectra we set the scale here on ZnO alone. On it the miss is 0.5 eV (15%) with a whole hole in either functional, which is no fresh test. Half a hole does as well on the oxides, but gives no separate first peak in the hydroxide. The heights weren't checked, and we found no measured spectrum of a film like these or of a defect.", "series": "O K edges: oxygen vacancies in amorphous Ga₂O₃", "cell": {"name": "cell 5, site 116", "atoms_with_no_defect": "Ga72 O108", "side_Å": 12.87, "film's_density_g/cm³": 5.26}, "charge": "0", "metals_about_the_vacant_site_in_the_perfect_film": "Ga3", "atoms_within_4_Å_of_the_defect_or_described_below,_by_their_numbers_in_this_cell,_xyz_in_Å": "the vacant site: 0.00 0.00 0.00; O 132: 0.54 -1.17 1.45; O 72: -0.30 -1.27 -1.48; Ga 9: 0.69 0.24 -1.92; O 137: -1.65 1.01 0.72; Ga 25: -0.43 -2.05 0.16; Ga 0: -0.93 -0.10 2.13; O 147: 1.92 1.32 -1.09; O 124: -2.08 -1.51 0.92; O 90: 1.15 1.96 1.82; Ga 61: 2.54 1.37 0.69; Ga 3: -3.15 -0.07 0.11; O 172: -0.43 1.40 -2.84; Ga 31: 2.33 -1.93 1.38; O 160: 3.26 -0.26 1.03; O 117: 2.25 -2.68 -0.35; Ga 35: -1.98 2.81 1.08; O 114: 1.56 -0.84 -3.19; O 140: -3.22 -0.45 -1.69; O 177: -0.67 3.62 0.12; O 175: -0.49 -3.89 0.11", "O": "atom 90", "is": "the most changed O within 4 Å", "neighbours_(and_how_many_O_each_metal_has)": "Ga at 1.88 Å (5 O), Ga at 1.89 Å (4 O), Ga at 1.95 Å (4 O)", "from_the_defect_Å": 2.91, "in_the_perfect_film": "Ga at 1.91 Å (5 O), Ga at 1.96 Å (4 O), Ga at 1.97 Å (5 O), Ga at 2.14 Å (4 O)", "moved_from_there_Å": 0.23, "initial-state_shift_in_r²SCAN_eV": 0.66, "of_which_the_change_from_the_perfect_film_eV": -0.64, "absorption_in_the_perfect_film": {"cross-section_in_Mb_at_every_0.5_eV_from_528_eV": {"r²SCAN, whole hole": "0.00 0.00 0.00 0.00 0.00 0.00 0.00 0.00 0.00 0.01 0.03 0.12 0.43 0.98 1.46 1.52 1.52 1.47 1.18 0.99 0.88 0.87 0.94 0.94 0.75 0.56 0.46 0.37 0.29 0.25 0.23 0.24 0.28 0.32 0.32 0.30 0.31 0.33 0.30 0.28 0.28", "r²SCAN, half a hole": "0.00 0.00 0.00 0.00 0.00 0.00 0.00 0.00 0.00 0.01 0.06 0.16 0.35 0.66 0.94 1.13 1.37 1.54 1.59 1.44 1.21 1.18 1.33 1.28 1.04 0.85 0.69 0.53 0.41 0.34 0.32 0.36 0.40 0.40 0.37 0.38 0.40 0.38 0.34 0.33 0.33", "LAK, whole hole": "0.00 0.00 0.00 0.00 0.00 0.00 0.00 0.00 0.00 0.01 0.03 0.13 0.44 0.97 1.41 1.47 1.51 1.48 1.17 0.93 0.81 0.80 0.86 0.89 0.73 0.55 0.46 0.36 0.28 0.25 0.24 0.24 0.28 0.32 0.32 0.31 0.31 0.32 0.29 0.27 0.27"}, "peaks_in_eV_(and_Mb)": {"r²SCAN, whole hole": "535.3 (1.53), 539.3 (0.96), 546.4 (0.33)", "r²SCAN, half a hole": "536.9 (1.59), 539.2 (1.35), 544.2 (0.41)", "LAK, whole hole": "536.2 (1.53), 539.4 (0.90), 544.8 (0.32)"}, "edge_eV": {"r²SCAN, whole hole": 533.76, "r²SCAN, half a hole": 533.77, "LAK, whole hole": 533.74}, "mean_energy_eV": {"r²SCAN, whole hole": 538.66, "r²SCAN, half a hole": 539.18, "LAK, whole hole": 538.65}}, "absorption_with_the_defect": {"cross-section_in_Mb_at_every_0.5_eV_from_528_eV": {"r²SCAN, whole hole": "0.00 0.00 0.00 0.00 0.00 0.00 0.00 0.00 0.02 0.07 0.15 0.38 0.83 1.13 1.32 1.58 1.57 1.22 0.94 0.80 0.78 0.78 0.72 0.64 0.56 0.46 0.35 0.30 0.31 0.35 0.40 0.37 0.32 0.31 0.30 0.31 0.32 0.31 0.29 0.29 0.29", "r²SCAN, half a hole": "0.00 0.00 0.00 0.00 0.00 0.00 0.00 0.01 0.03 0.07 0.17 0.36 0.57 0.73 0.89 1.25 1.54 1.58 1.46 1.20 1.10 1.11 1.06 0.95 0.79 0.60 0.47 0.42 0.44 0.49 0.51 0.46 0.41 0.37 0.37 0.39 0.37 0.34 0.33 0.33 0.32", "LAK, whole hole": "0.00 0.00 0.00 0.00 0.00 0.00 0.00 0.00 0.02 0.07 0.15 0.40 0.83 1.10 1.28 1.54 1.54 1.20 0.93 0.78 0.74 0.71 0.67 0.62 0.55 0.45 0.33 0.28 0.30 0.35 0.40 0.37 0.31 0.31 0.30 0.30 0.31 0.30 0.28 0.28 0.29"}, "peaks_in_eV_(and_Mb)": {"r²SCAN, whole hole": "535.7 (1.63), 543.1 (0.40)", "r²SCAN, half a hole": "536.3 (1.58), 542.8 (0.51)", "LAK, whole hole": "535.7 (1.59), 543.0 (0.40)"}, "edge_eV": {"r²SCAN, whole hole": 533.29, "r²SCAN, half a hole": 533.25, "LAK, whole hole": 533.27}, "mean_energy_eV": {"r²SCAN, whole hole": 538.5, "r²SCAN, half a hole": 538.98, "LAK, whole hole": 538.49}}, "change_from_the_perfect_film_eV": {"edge": {"r²SCAN, whole hole": -0.47, "r²SCAN, half a hole": -0.52, "LAK, whole hole": -0.47}, "mean energy": {"r²SCAN, whole hole": -0.17, "r²SCAN, half a hole": -0.19, "LAK, whole hole": -0.16}}, "run_times": ["r²SCAN ground state, with core levels and field gradients, in VASP, 2 runs (179 to 180 atoms): 431 to 764 s each on 16 vCPUs (AMD EPYC).", "r²SCAN single point with a core hole, and its absorption at that density, in VASP, 2 runs (179 to 180 atoms): 1,558 to 2,025 s each on 16 vCPUs (AMD EPYC, Intel Xeon).", "r²SCAN single point with half a core hole, and its absorption at that density, in VASP, 2 runs (179 to 180 atoms): 2,077 to 2,420 s each on 16 vCPUs (AMD EPYC, Intel Xeon).", "LAK single point with a core hole, and its absorption at that density, in VASP, 2 runs (179 to 180 atoms): 2,193 to 2,467 s each on 16 vCPUs (AMD EPYC, Intel Xeon).", "LAK ground state, with core levels and field gradients, in VASP, 2 runs (179 to 180 atoms): 581 to 895 s each on 16 vCPUs (AMD EPYC, Intel Xeon)."]}